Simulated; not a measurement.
{"series": "Al(CH3CH(CH3)O)Cl* → AlCl* + CH3CH(CH3)O*, on the clean faces of conductors", "what_changes": "the face", "about": "These values are gathered from the members' own records, and the series may have further members that aren't given here. A pair of members is compared in the methods that have both. The methods disagree on it if two put it in opposite orders, each by more than any stated margin, and it's otherwise too close to tell if one is within that margin. Signs are counted likewise. A percentage is null where the mean size is within the margin. Agreement between methods doesn't show that they're right.", "quantities": [{"quantity": "the reaction's energy, in eV", "methods_and_checks": ["Plane-wave PAW DFT. rev-vdW-DF2 made the structures and vibrations, from starts that learned potentials proposed, and r²SCAN+rVV10, optB88-vdW and RPBE are single points on those structures. optB88-vdW is close kin to rev-vdW-DF2, so their agreement shows little, and RPBE has no dispersion, so it binds large fragments too weakly. A star marks what is adsorbed. Each fragment is alone in its cell on a clean face, where a film that grows is crowded and rough. Energies are electronic, with no zero-point energy unless they say so. Against 9 binding energies of H, O and small molecules on Ru, Rh and Ir, derived from measurements, the mean absolute error was 0.33 eV (29% of the mean size) in rev-vdW-DF2, 0.49 (43%) in r²SCAN+rVV10, 0.33 (29%) in optB88-vdW and 0.29 (25%) in RPBE. In rev-vdW-DF2, all of them were too strong. RPBE's error is mostly that of NH₃ and two alkanes, which it binds too weakly or not at all. In rev-vdW-DF2, 7 differences between them of over 0.2 eV (0.61 on average) were 25% off, and 100% had the right sign. So rev-vdW-DF2 missed our pass mark (0.2 eV and 25%, with differences under 50% off and 85% right in sign). Trends between faces are barely tested. No measured case had a halogen, a precursor or a large ligand, or was on Mo or a compound. In all 26 whole reactions that were checked against tabulated enthalpies (of metal halides, carbonyls and RuO₄), all four methods put the way from the gaseous precursor to the film too far uphill, by a mean 1.6 to 1.9 eV a molecule (47% to 57% of the mean size). Their spread doesn't show this error, and how it's shared among the steps is unknown."], "members": [{"member": "Al₃Ti(110)", "rev-vdW-DF2": 0.54, "r²SCAN+rVV10": 0.58, "optB88-vdW": 0.57, "RPBE": 0.49}, {"member": "γ-TiAl(110)", "rev-vdW-DF2": 0.37, "r²SCAN+rVV10": 0.42, "optB88-vdW": 0.4, "RPBE": 0.37}], "agreement": {"margin": 0.05, "all methods but RPBE": {"on_each_member's_sign": {"agree": 2, "disagree": 0}, "on_each_pair's_order": {"agree": 1, "disagree": 0}}, "all methods": {"on_each_member's_sign": {"agree": 2, "disagree": 0}, "on_each_pair's_order": {"agree": 1, "disagree": 0}}, "r²SCAN+rVV10 against rev-vdW-DF2": {"on_each_member's_sign": {"agree": 2, "disagree": 0}, "on_each_pair's_order": {"agree": 1, "disagree": 0}, "mean_difference": 0.045, "mean_absolute_difference_as_percent_of_the_mean_size": 9.9, "mean_absolute_difference_in_changes_between_members_as_percent_of_their_mean_size": 5.9}, "optB88-vdW against rev-vdW-DF2": {"on_each_member's_sign": {"agree": 2, "disagree": 0}, "on_each_pair's_order": {"agree": 1, "disagree": 0}, "mean_difference": 0.03, "mean_absolute_difference_as_percent_of_the_mean_size": 6.6, "mean_absolute_difference_in_changes_between_members_as_percent_of_their_mean_size": 0.0}, "RPBE against rev-vdW-DF2": {"on_each_member's_sign": {"agree": 2, "disagree": 0}, "on_each_pair's_order": {"agree": 1, "disagree": 0}, "mean_difference": -0.025, "mean_absolute_difference_as_percent_of_the_mean_size": 5.5, "mean_absolute_difference_in_changes_between_members_as_percent_of_their_mean_size": 29.4}}}, {"quantity": "the barrier, as the rise from the reactants to the highest of them, the top and the products, in eV", "methods_and_checks": ["Plane-wave PAW DFT. rev-vdW-DF2 made the structures and vibrations, from starts that learned potentials proposed, and r²SCAN+rVV10, optB88-vdW and RPBE are single points on those structures. optB88-vdW is close kin to rev-vdW-DF2, so their agreement shows little, and RPBE has no dispersion, so it binds large fragments too weakly. A star marks what is adsorbed. Each fragment is alone in its cell on a clean face, where a film that grows is crowded and rough. Energies are electronic, with no zero-point energy unless they say so. Against 15 barriers of small molecules on Ru, Rh, Ir and NiAl, derived from measurements (three are those of functionals that match molecular beams, one of them RPBE), the mean absolute error was 0.41 eV (46% of the mean size) in rev-vdW-DF2, 0.50 (55%) in r²SCAN+rVV10, 0.35 (39%) in optB88-vdW and 0.16 (18%) in RPBE. On average rev-vdW-DF2 put the 7 from the gas 0.56 eV (77%) too low, the 5 splittings on the surface 0.29 eV (31%) too low and the 3 recombinations 0.28 eV (22%) too high. In rev-vdW-DF2, 29 differences between them of over 0.2 eV (0.87 on average) were 58% off, and 86% had the right sign. So rev-vdW-DF2 missed our pass mark (0.2 eV and 25%, with differences under 50% off and 85% right in sign). RPBE met it. Trends between faces are barely tested. No measured case had a halogen, a precursor or a large ligand, or was on Mo or a silicide. In all 26 whole reactions that were checked against tabulated enthalpies (of metal halides, carbonyls and RuO₄), all four methods put the way from the gaseous precursor to the film too far uphill, by a mean 1.6 to 1.9 eV a molecule (47% to 57% of the mean size). Their spread doesn't show this error, and how it's shared among the steps is unknown."], "members": [{"member": "Al₃Ti(110)", "note": "On a rigid slab the saddle has no imaginary mode, so its lowest one is left out of the rates.", "rev-vdW-DF2": 0.72, "r²SCAN+rVV10": 0.74, "optB88-vdW": 0.73, "RPBE": 0.73}, {"member": "γ-TiAl(110)", "rev-vdW-DF2": 0.61, "r²SCAN+rVV10": 0.74, "optB88-vdW": 0.63, "RPBE": 0.76}], "agreement": {"margin": 0.05, "all methods but RPBE": {"on_each_member's_sign": {"agree": 2, "disagree": 0}, "on_each_pair's_order": {"agree": 0, "disagree": 0, "too_close_to_tell": 1}}, "all methods": {"on_each_member's_sign": {"agree": 2, "disagree": 0}, "on_each_pair's_order": {"agree": 0, "disagree": 0, "too_close_to_tell": 1}}, "r²SCAN+rVV10 against rev-vdW-DF2": {"on_each_member's_sign": {"agree": 2, "disagree": 0}, "on_each_pair's_order": {"agree": 0, "disagree": 0, "too_close_to_tell": 1}, "mean_difference": 0.075, "mean_absolute_difference_as_percent_of_the_mean_size": 11.3, "mean_absolute_difference_in_changes_between_members_as_percent_of_their_mean_size": 100.0}, "optB88-vdW against rev-vdW-DF2": {"on_each_member's_sign": {"agree": 2, "disagree": 0}, "on_each_pair's_order": {"agree": 1, "disagree": 0}, "mean_difference": 0.015, "mean_absolute_difference_as_percent_of_the_mean_size": 2.3, "mean_absolute_difference_in_changes_between_members_as_percent_of_their_mean_size": 9.1}, "RPBE against rev-vdW-DF2": {"on_each_member's_sign": {"agree": 2, "disagree": 0}, "on_each_pair's_order": {"agree": 0, "disagree": 0, "too_close_to_tell": 1}, "mean_difference": 0.08, "mean_absolute_difference_as_percent_of_the_mean_size": 12.0, "mean_absolute_difference_in_changes_between_members_as_percent_of_their_mean_size": 127.3}}}]}